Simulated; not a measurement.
{"formula": "PbNiPuO6", "space_group": "P-31c", "property": "magnetic ground state among collinear orders", "method": {"name": "r²SCAN+U (U = 2.4 eV on Ni and 1 eV on Pu)", "program": "dft", "known_error": "On oxides and halides with a U in our tests, it told rightly whether a magnet has a net moment or is an antiferromagnet in 158 of 184, missed measured ordered moments by 0.3 μB on average, and gave an order to 10 of 11 that really have none."}, "notes": ["The moments are spins alone, and a site's is that within a sphere whose radius is about 0.4 of its atom's shortest bond.", "The values with spin–orbit coupling rest on a further run, with no atom moved and the spins started along c. All the others leave it out. A small change in an actinide's spin doesn't show that the coupling matters little.", "The moments on plutonium are the spins alone, without the orbital moment, which opposes the spin and is usually as large or larger. The real moments on plutonium, and their order, may be quite different, or they may vanish.", "In our tests on oxides, the gap in r²SCAN with a U missed measured ones by 0.5 eV on average, and was about as often too wide as too narrow.", "With spin–orbit coupling a gap in r²SCAN+U is usually too narrow, so it needn't be nearer the real one than the gap without."], "caution": "Some of these results are doubtful; see the notes after them.", "structure": {"cell": {"a": 5.251, "c": 9.501}, "sites": [["Pb", "2b", 0, 0, 0], ["Ni", "2c", "1/3", "2/3", 0.25], ["Pu", "2d", "2/3", "1/3", 0.25], ["O", "12i", -0.0014, 0.3445, 0.6313]], "relaxed_in": "r²SCAN+U (U = 2.4 eV on Ni and 1 eV on Pu)", "starting_structure": "a calculated one from the Alexandria database"}, "values": {"magnetic_order": "antiferromagnetic", "kind_of_order_is_decided_in_this_method": true, "net_moment_μB_per_formula_unit": 0.0, "site_moments_μB": {"Ni": [1.67, -1.67], "Pu": [2.16, -2.16], "O": [0.12, -0.12]}, "with_spin_orbit": {"sizes_of_spin_moments_μB": {"Ni": 1.66, "Pu": 2.0}}, "without_it_on_the_same_k_points": {"sizes_of_spin_moments_μB": {"Ni": 1.67, "Pu": 2.16}}, "list_of_orders": [{"order": "the ground state's order (spins opposed in all of the Ni–Pu pairs at 3.03 Å and none at 4.75 Å)", "energy_meV_per_magnetic_atom": -2.4}, {"order": "parallel spins", "energy_meV_per_magnetic_atom": 0}, {"order": "spins opposed in 2/3 of the Ni–Pu pairs at 3.03 Å and all at 4.75 Å", "energy_meV_per_magnetic_atom": 2.3}, {"order": "spins opposed in none of the Ni–Pu pairs at 3.03 Å and all at 4.75 Å", "energy_meV_per_magnetic_atom": 4.9}, {"order": "Ni opposed to Pu (spins opposed in all of the Ni–Pu pairs at 3.03 Å and all at 4.75 Å)", "energy_meV_per_magnetic_atom": 6.8}]}, "ground_state": {"method": "r²SCAN+U", "program": "dft", "energy_above_hull_meV_per_atom": 143}, "notes_on_the_results": {"notes": ["By their coarse meshes of k-points, the list's energies can be several meV off.", "Spins are opposed in all of the Ni–Pu pairs at 3.03 Å. The spins form alternating (100) layers, 1.5 to 3.0 Å apart.", "This is the lowest state found from 21 collinear starts. The list's distances and energies, per Ni or Pu atom, are from rougher runs with fewer k-points, on one structure close to the final one. With the two compared states relaxed and with the full k-points, this state lies 2.5 meV per Ni or Pu atom below parallel spins. The list leaves out further states, from +5.0 up.", "The electrons with a U may settle in several states, and this is the lowest that a search found in this cell."]}}